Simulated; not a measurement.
{"formula": "C22H16CuN10O6", "space_group": "P-1", "property": "electric field gradients and quadrupole couplings", "method": {"name": "r²SCAN+rVV10", "program": "dft", "known_error": "In our tests on 74 crystals, none a known magnet or with a U, 83 quadrupole couplings lay typically 10% from the measured ones, but small ones can be far off, and in four salts with nearly degenerate d orbitals Fe's Mössbauer splittings were mostly 1.6 to 3 times too large."}, "notes": ["The gradients are for atoms at rest. Vzz is the tensor's principal value of largest size. A coupling is the size of eQVzz/h, for the isotope's tabulated quadrupole moment Q (Stone, IAEA, INDC(NDS)-0833, 2021). A site's number counts its element's sites in the structure's order.", "The gradients are those of the magnetic state, whose order, uneven filling of the orbitals or slight distortion can give a site a gradient or an asymmetry that the structure's symmetry forbids. Where it makes a site's atoms differ, the largest is given. An NQR line leaves out the hyperfine field of that order, which would split it.", "Our tests had no ²H, and no ¹⁴N in a molecule. Where water or a CH₃, NH₃ or NH₄ group turns, a measured coupling is an average, and can be far smaller.", "The remaining notes are on the crystal's structure and ground state.", "Without a U, the gap in r²SCAN+rVV10 of a compound with moments on an open d shell can be several times too narrow.", "r²SCAN+rVV10 can choose the wrong magnetic order, or give one to a crystal that really has none."], "caution": "Some of these results are doubtful; see the notes after them.", "structure": {"cell": {"a": 6.95, "b": 8.857, "c": 9.724, "alpha": 76.06, "beta": 76.04, "gamma": 67.52}, "sites": [["Cu", "1a", 0, 0, 0], ["C", "2i", 0.0363, 0.4441, 0.1828], ["C", "2i", 0.1321, 0.7394, 0.8333], ["C", "2i", 0.1365, 0.6084, 0.7758], ["C", "2i", 0.1746, 0.1439, 0.4858], ["C", "2i", 0.197, 0.2397, 0.0296], ["C", "2i", 0.2063, 0.3665, 0.0854], ["C", "2i", 0.2353, 0.2728, 0.5023], ["C", "2i", 0.288, 0.0467, 0.3841], ["C", "2i", 0.293, 0.8141, 0.7925], ["C", "2i", 0.4087, 0.3039, 0.4168], ["C", "2i", 0.4742, 0.7968, 0.6873], ["O", "2i", 0.1377, 0.8336, 0.2149], ["O", "2i", 0.375, 0.6792, 0.3476], ["O", "2i", 0.3886, 0.6162, 0.1417], ["N", "2i", 0.0323, 0.1872, 0.0689], ["N", "2i", 0.2668, 0.9407, 0.8573], ["N", "2i", 0.3026, 0.7082, 0.2338], ["N", "2i", 0.4128, 0.0078, 0.8035], ["N", "2i", 0.4607, 0.0785, 0.3006], ["H", "2i", 0.0384, 0.5472, 0.2231], ["H", "2i", 0.0377, 0.1221, 0.5558], ["H", "2i", 0.1427, 0.3477, 0.5844], ["H", "2i", 0.2585, 0.9435, 0.363], ["H", "2i", 0.2746, 0.5472, 0.7033], ["H", "2i", 0.324, 0.179, 0.9503], ["H", "2i", 0.3424, 0.4054, 0.0491], ["H", "2i", 0.4538, 0.404, 0.4271]], "relaxed_in": "r²SCAN+rVV10", "starting_structure": "a measured one from the Crystallography Open Database"}, "values": {"sites": {"Cu": {"Vzz_1e21_V_per_m2": -12.8, "asymmetry": 0.15, "Vzz_axis": "at 89° to its shortest bond (to N)", "isotope": "63Cu", "quadrupole_coupling_size_MHz": 68.2, "highest_NQR_line_MHz": 34.2}, "C1": {"Vzz_1e21_V_per_m2": 3.87, "asymmetry": 0.09}, "C2": {"Vzz_1e21_V_per_m2": -2.18, "asymmetry": 0.85}, "C3": {"Vzz_1e21_V_per_m2": 2.87, "asymmetry": 0.25}, "C4": {"Vzz_1e21_V_per_m2": 2.99, "asymmetry": 0.22}, "C5": {"Vzz_1e21_V_per_m2": 3.32, "asymmetry": 0.94}, "C6": {"Vzz_1e21_V_per_m2": 3.19, "asymmetry": 0.21}, "C7": {"Vzz_1e21_V_per_m2": 3.17, "asymmetry": 0.14}, "C8": {"Vzz_1e21_V_per_m2": -3.54, "asymmetry": 0.03}, "C9": {"Vzz_1e21_V_per_m2": -1.33, "asymmetry": 0.32}, "C10": {"Vzz_1e21_V_per_m2": 2.92, "asymmetry": 0.57}, "C11": {"Vzz_1e21_V_per_m2": -2.54, "asymmetry": 0.35}, "O1": {"Vzz_1e21_V_per_m2": 21.9, "asymmetry": 0.73, "isotope": "17O", "quadrupole_coupling_size_MHz": 13.6, "highest_NQR_line_MHz": 3.75}, "O2": {"Vzz_1e21_V_per_m2": 21.5, "asymmetry": 0.85, "isotope": "17O", "quadrupole_coupling_size_MHz": 13.3, "highest_NQR_line_MHz": 3.61}, "O3": {"Vzz_1e21_V_per_m2": 21.1, "asymmetry": 0.96, "isotope": "17O", "quadrupole_coupling_size_MHz": 13.1, "highest_NQR_line_MHz": 3.48}, "N1": {"Vzz_1e21_V_per_m2": -5.2, "asymmetry": 0.11, "isotope": "14N", "quadrupole_coupling_size_MHz": 2.57, "highest_NQR_line_MHz": 2.0}, "N2": {"Vzz_1e21_V_per_m2": -6.4, "asymmetry": 0.53, "isotope": "14N", "quadrupole_coupling_size_MHz": 3.16, "highest_NQR_line_MHz": 2.79}, "N3": {"Vzz_1e21_V_per_m2": 0.31, "asymmetry": 0.35, "isotope": "14N", "quadrupole_coupling_size_MHz": 0.153, "highest_NQR_line_MHz": 0.128}, "N4": {"Vzz_1e21_V_per_m2": 8.89, "asymmetry": 0.55, "isotope": "14N", "quadrupole_coupling_size_MHz": 4.39, "highest_NQR_line_MHz": 3.9}, "N5": {"Vzz_1e21_V_per_m2": 3.79, "asymmetry": 0.93, "isotope": "14N", "quadrupole_coupling_size_MHz": 1.87, "highest_NQR_line_MHz": 1.84}, "H1": {"Vzz_1e21_V_per_m2": 2.87, "asymmetry": 0.04, "isotope": "2H", "quadrupole_coupling_size_MHz": 0.199, "highest_NQR_line_MHz": 0.151}, "H2": {"Vzz_1e21_V_per_m2": 2.82, "asymmetry": 0.06, "isotope": "2H", "quadrupole_coupling_size_MHz": 0.195, "highest_NQR_line_MHz": 0.149}, "H3": {"Vzz_1e21_V_per_m2": 2.93, "asymmetry": 0.05, "isotope": "2H", "quadrupole_coupling_size_MHz": 0.203, "highest_NQR_line_MHz": 0.155}, "H4": {"Vzz_1e21_V_per_m2": 2.65, "asymmetry": 0.13, "isotope": "2H", "quadrupole_coupling_size_MHz": 0.183, "highest_NQR_line_MHz": 0.143}, "H5": {"Vzz_1e21_V_per_m2": 2.81, "asymmetry": 0.09, "isotope": "2H", "quadrupole_coupling_size_MHz": 0.194, "highest_NQR_line_MHz": 0.15}, "H6": {"Vzz_1e21_V_per_m2": 2.69, "asymmetry": 0.08, "isotope": "2H", "quadrupole_coupling_size_MHz": 0.186, "highest_NQR_line_MHz": 0.143}, "H7": {"Vzz_1e21_V_per_m2": 2.81, "asymmetry": 0.03, "isotope": "2H", "quadrupole_coupling_size_MHz": 0.194, "highest_NQR_line_MHz": 0.148}, "H8": {"Vzz_1e21_V_per_m2": 2.82, "asymmetry": 0.09, "isotope": "2H", "quadrupole_coupling_size_MHz": 0.195, "highest_NQR_line_MHz": 0.15}}}, "ground_state": {"method": "r²SCAN+rVV10", "program": "dft", "energy_above_hull_meV_per_atom": 400, "magnetic_order": "ferromagnetic", "kind_of_order_is_decided_in_this_method": false}, "notes_on_the_results": {"notes": ["By Löwdin's projections, Cu's d orbitals hold 9.30 electrons, and dxy + dx²−y² − (dxz + dyz)/2 − dz² is −0.57, with z along the axis of Vzz. These counts move charge from anions to cations, so they compare only between sites with like neighbours, and to about 0.03 electron. A positive imbalance makes Vzz more positive, but uneven p orbitals, which aren't counted, often outweigh it.", "Where the asymmetry is near 1, Vzz's sign and axis say little.", "The remaining notes are on the crystal's structure and ground state.", "The magnetic order is undecided, since the lowest states are too close to rank with confidence."]}, "run_times": {"this_property": ["r²SCAN+rVV10 single point with electric field gradients (55 atoms, 96 k-points, spin-polarised): 65 s on 16 vCPUs (AMD EPYC).", "r²SCAN+rVV10 single point (55 atoms, 96 k-points, spin-polarised): 2.9 min on 16 vCPUs (Intel Xeon).", "Together these used 63 vCPU-minutes."]}}